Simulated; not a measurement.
{"formula": "Y3Ni2Si4", "space_group": "C2/m", "property": "optical response and colour of a metal", "method": {"name": "r²SCAN", "program": "dft", "known_error": "In our tests on 21 metals, its reflectance near 633 nm missed the measured one by 4 percentage points in the median, but by 19 to 28 in copper, TiN and AuAl₂, and in an earlier test by 38 in VN."}, "notes": ["The spectrum is that of independent particles, without local fields or spin–orbit coupling. The free electrons' damping isn't calculated, but taken as 0.1 eV. The transitions between bands are smeared by 0.1 eV, and their lifetimes, which would smooth peaks and dips, are left out.", "A reflectance is a flat surface's at normal incidence, and the colour is that of its mirror reflection in daylight. They and ε are means over polarisations. The film is free-standing and has that mean ε, and the sunlight is AM1.5G. The sphere is far smaller than the wavelength, and a value for a range is a mean over photon energy. The dip is the lowest clear local minimum from 390 to 750 nm, and its place is only rough.", "The lowest plasmon is taken as the first energy at which ε₁ rises through zero with an ε₂ under 2, or under 5 if that zero is sharp. The strongest peak of energy loss can lie far higher. Over 8 eV ε₁ often grazes zero, so the plasmon can be many eV wide, and another zero could have counted. Its energy hasn't been tested against measurement."], "caution": "The crystal's structure or ground state is in some doubt; see the notes after the results.", "values": {"unscreened_plasma_energy_of_free_electrons_eV": 3.21, "least_unscreened_plasma_energy_over_polarisations_eV": 2.26, "polarisation_of_plasmon_and_onset": "in the direction in which the crystal conducts best", "lowest_plasmon_eV": 15.69, "interband_onset_eV": null, "reflectance_percent": {"450 nm": 35, "550 nm": 38, "633 nm": 47, "650 nm": 49}, "permittivity_at_633_nm": {"ε1": -0.61, "ε2": 12}, "dip_in_reflectance": {"wavelength_nm": 490, "reflectance_percent": 33}, "interband_ε2": {"0.5 eV": 64, "0.75 eV": 33, "1 eV": 30, "1.25 eV": 20, "1.5 eV": 16, "2 eV": 11, "3 eV": 11, "5 eV": 9.7}, "plasmonic_quality_−ε1/ε2_at_633_nm": 0.05, "colour_CIELAB": {"L*": 69, "a*": 7, "b*": 5, "C*": 9}, "sunlight_absorbed_by_an_opaque_piece_percent": 49, "daylight_through_a_10_nm_film_percent": 42, "width_of_hyperbolic_range_eV": 0.0, "absorption_of_a_small_sphere_in_water_um2_per_um3": {"400 to 700 nm": 18, "700 to 1350 nm": 7.1}, "mean_interband_ε2_from_800_to_2500_nm": 29}, "structure": {"cell": {"a": 10.671, "b": 3.945, "c": 7.981, "beta": 99.78}, "sites": [["Y", "2a", 0, 0, 0], ["Y", "4i", 0.3364, 0, 0.3388], ["Ni", "4i", 0.3917, 0, 0.7213], ["Si", "4i", 0.0573, 0, 0.3822], ["Si", "4i", 0.2814, 0, 0.9318]], "relaxed_in": "r²SCAN", "starting_structure": "a guess, made by putting other elements into another crystal's structure, and relaxing or resizing it with learned potentials"}, "ground_state": {"method": "r²SCAN", "program": "dft", "energy_above_hull_meV_per_atom": 6, "magnetic_order": "none"}, "notes_on_the_results": {"notes": ["The free electrons' plasma energy is 3.21 eV (3.7 along b, 3.5 at 28° from a and 2.3 at 38° from c). The plasmon is given for light polarised in the direction in which the crystal conducts best. That polarisation's ε₁ first rises through zero at 2.15 eV, but with an ε₂ of 7.4 that is too damped to count as a plasmon. The lowest zero that is sharp, or has little loss, is the plasmon at 15.69 eV.", "Up to 8 eV, the mean ε₂ of the transitions between bands has a local peak of 12 at 3.5 eV. For light polarised in the direction in which the crystal conducts best, the ε₂ of the transitions between bands is already over 1 at 0.3 eV, the lowest energy that is looked at, so no onset is given. A clear window, in which it stays under 1 just above the plasmon, is looked for only where the plasmon lies under 5 eV.", "At 633 nm, by axis, ε is −2.8 + 12i at 24° from c, −2.6 + 8.3i along b and 3.6 + 15i at 33° from a. Depending on the polarisation, the reflectance runs from 46 to 49%, a contrast of 4 points by the unrounded values.", "Between 0.5 and 5 eV, a small sphere of it in water absorbs with its most prominent peak at 2.12 eV, where its cross-section for each volume is 21 μm² per μm³ and ε is −0.35 + 7.4i for the polarisation that absorbs most. By 5 eV that cross-section has risen further, to 48. The sphere's plasmon needs ε₁ near −3.5 and a small ε₂.", "From 1.13 eV to 2.19 eV, ε₁ is negative for one polarisation and positive for another, and that is the widest of several such stretches. But to count as hyperbolic it has to be larger in size than ε₂ in both, and no such range is 0.05 eV wide. Within that stretch it comes nearest at 1.44 eV, where ε is −11 + 16i along b and 7.9 + 13i at 41° from a.", "The remaining notes are on the crystal's structure and ground state.", "Learned potentials relaxed some other structures of this formula and put them higher, and DFT didn't calculate them, so one may still be lower."]}, "run_times": {"this_property": ["r²SCAN single point with independent-particle optics (9 atoms, 384 k-points, 118 bands, k·p interpolation between the k-points): 1.8 min on 4 vCPUs (AMD EPYC)."]}}